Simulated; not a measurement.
{"formula": "Sr3ZnTa2O9", "space_group": "P-3m1", "property": "dielectric response", "method": {"name": "r²SCAN perturbation theory, at 0 K", "program": "dft", "known_error": "In our tests against measurements, in r²SCAN, electronic permittivities under 5, in transition metals' compounds, were typically 10% off (4 crystals)."}, "notes": ["The indices and the reflectance, at normal incidence, hold well below the gap and above the vibrations, and the polarisability is by Clausius and Mossotti's relation. A single permittivity is a mean over directions, and the single index and the reflectance follow from the mean electronic permittivity. The principal indices are listed lowest first, and the birefringence is their spread.", "Tensors have x along a and y in the plane of a and b, and a Born tensor is that of the atom at its site's listed position, with a row for each direction of the field. An element's sites are numbered in the structure's order.", "The listed frequencies are harmonic, at Γ and transverse, with each degenerate set given once, and a negative one is imaginary. Stability away from Γ wasn't calculated.", "The values leave out spin–orbit coupling.", "The remaining notes are on the crystal's structure and ground state.", "In a wide-gap oxide of Ti, V, Nb, Ta, Mo or W, the gap in r²SCAN is typically 0 to 15% below the measured edge of absorption, by our tests.", "With spin–orbit coupling a gap in r²SCAN is usually too narrow, so it needn't be nearer the real one than the gap without."], "structure": {"cell": {"a": 5.667, "c": 6.979}, "sites": [["Sr", "1a", 0, 0, 0], ["Sr", "2d", "1/3", "2/3", 0.3399], ["Zn", "1b", 0, 0, 0.5], ["Ta", "2d", "1/3", "2/3", 0.8228], ["O", "3e", 0.5, 0, 0], ["O", "6i", 0.1699, 0.8301, 0.6738]], "relaxed_in": "r²SCAN", "starting_structure": "a calculated one from the Materials Project"}, "values": {"static_permittivity": null, "electronic_permittivity": 4.2, "ionic_permittivity": null, "refractive_index": 2.05, "principal_refractive_indices": [2.04, 2.056, 2.056], "birefringence": 0.016, "reflectance_below_the_gap": 0.119, "electronic_polarisability_Å3_per_formula_unit": 23.9, "static_permittivity_tensor": null, "electronic_permittivity_tensor": [[4.23, 0, 0], [0, 4.23, 0], [0, 0, 4.16]], "born_charges_e": [{"site": "Sr1", "mean": 2.54, "tensor": [[2.74, 0, 0], [0, 2.74, 0], [0, 0, 2.13]]}, {"site": "Sr2", "mean": 2.58, "tensor": [[2.47, 0, 0], [0, 2.47, 0], [0, 0, 2.78]]}, {"site": "Zn", "mean": 2.9, "tensor": [[2.85, 0, 0], [0, 2.85, 0], [0, 0, 2.99]]}, {"site": "Ta", "mean": 6.54, "tensor": [[6.68, 0, 0], [0, 6.68, 0], [0, 0, 6.27]]}, {"site": "O1", "mean": -2.86, "tensor": [[-1.75, 0, 0], [0, -4.03, -1.74], [0, -1.48, -2.8]]}, {"site": "O2", "mean": -2.52, "tensor": [[-2.89, 0.6, -0.76], [0.6, -2.19, 0.44], [-0.81, 0.47, -2.47]]}], "infrared_active_frequencies_cm-1": [-39, 82, 83, 95, 108, 183, 199, 204, 232, 264, 405, 424, 585, 632, 681, 875], "permittivity_that_each_adds": null, "other_optical_frequencies_cm-1": [-70, -54, 66, 91, 98, 203, 220, 235, 369, 417, 614, 854], "highest_polar_longitudinal_frequency_cm-1": 875}, "ground_state": {"method": "r²SCAN", "program": "dft", "energy_above_hull_meV_per_atom": 0, "magnetic_order": "none"}, "notes_on_the_results": {"notes": ["The static permittivity is too unsure to count as a result. A vibration at Γ is imaginary, at 70i cm⁻¹, so in r²SCAN the crystal would distort, unless zero-point motion or heat holds it. The ions' response holds only at a minimum. Moving the atoms along the vibration at 70i cm⁻¹ would lower the space group to P321. From the electrons and the real vibrations alone, the static permittivity would be 63.4 in the plane of a and b and 46.2 along c, with a mean of 57.7.", "The lowest optical vibration's kinetic energy is 100% O, and the highest one's 100% O.", "By site, the lowest vibration's kinetic energy is 57% O2 and 43% O1.", "The structure's symmetry forbids piezoelectricity."]}, "run_times": {"this_property": ["r²SCAN DFPT Γ-point phonons, permittivity and Born charges with their ground state (15 atoms, 4×4×4 k-mesh, 4×4×4 k-mesh for the density and further k-points of its own for the field's response): 27 s on 16 vCPUs (AMD EPYC)."]}}